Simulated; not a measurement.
{"formula": "C4H6AgN3", "space_group": "I-42d", "property": "Bader charges", "method": {"name": "r²SCAN+rVV10, with Bader's analysis of the density", "program": "our DFT code", "known_error": "In our tests on over 100 crystals, our DFT code's and VASP's mean charges of an element differed by 0.01 e in the median, and by about 0.3 e at most, in perchlorates, where our DFT code's match a calculation with all the electrons."}, "notes": ["Sites are numbered by element in the order of the structure's list, and are given only where an element's atoms differ by 0.05 e or more.", "A Bader charge is not an oxidation state: in a salt it's usually smaller, and in an alloy it also counts how the atoms share the space.", "Our own script averages the atoms' charges, and gives any maximum of the density on a bond between two like atoms of a non-metal or metalloid to those atoms.", "The remaining notes are on the crystal's structure and ground state.", "The gap in r²SCAN+rVV10 is typically 20 to 30% too narrow, by our tests."], "caution": "The crystal's structure or ground state is in some doubt; see the notes after the results.", "values": {"mean_charges_e": {"Ag": 0.56, "C": 0.53, "N": -0.97, "H": 0.04}, "charges_of_unlike_sites_e": {"C1": 0.0, "C2": 1.06, "N1": -1.29, "N2": -0.81}, "mean_basin_volumes_Å3": {"Ag": 23.9, "C": 8.3, "N": 13.1, "H": 6.5}}, "structure": {"cell": {"a": 14.864, "c": 4.901}, "sites": [["Ag", "8d", 0.1836, 0.25, 0.125], ["C", "16e", 0.0027, 0.639, 0.5018], ["C", "16e", 0.0325, 0.7025, 0.2869], ["N", "8d", 0.0233, 0.25, 0.125], ["N", "16e", 0.1183, 0.7194, 0.2301], ["H", "16e", 0.0483, 0.17, 0.6186], ["H", "16e", 0.0278, 0.0789, 0.8372], ["H", "16e", 0.0597, 0.619, 0.6281]], "relaxed_in": "r²SCAN+rVV10", "starting_structure": "a measured one from the Crystallography Open Database"}, "ground_state": {"method": "r²SCAN+rVV10", "program": "our DFT code", "energy_above_hull_meV_per_atom": 179, "magnetic_order": "none"}, "notes_on_the_results": {"notes": ["The remaining notes are on the crystal's structure and ground state.", "Its volume ends 7% smaller than in the measured structure from which it began.", "Learned potentials relaxed some other structures of this formula and put them higher, and DFT didn't calculate them, so one may still be lower."]}, "run_times": {"this_property": ["Our DFT code, r²SCAN+rVV10 single point with Bader charges (56 atoms, 81 k-points): 37 s on 16 vCPUs (AMD EPYC)."]}}